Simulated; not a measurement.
{"formula": "C6H7NS", "space_group": "Pc", "property": "spin–orbit splittings at the band edges", "method": {"name": "r²SCAN with spin–orbit coupling", "program": "dft", "known_error": "In our tests on 11 semiconductors with no atom heavier than tellurium, r²SCAN's split-off energies were typically 5% under the measured ones (in Carrier and Wei, arXiv:cond-mat/0403409), while its gaps are usually too narrow, and its spin splittings have had only one test against measurement (Sakano et al., arXiv:1205.3005)."}, "notes": ["The bands, and so the gap, were made self-consistent with spin–orbit coupling, with no atom moved.", "Coordinates of k are in the reciprocal axes of the conventional cell.", "The remaining notes are on the crystal's structure and ground state.", "In a crystal of molecules, the gap in r²SCAN+rVV10 was typically 35 to 45% narrower than by G₀W₀ in our tests."], "structure": {"cell": {"a": 7.101, "b": 5.887, "c": 7.346, "beta": 105.24}, "sites": [["C", "2a", 0, 0.0612, 0], ["C", "2a", 0.0396, 0.4242, 0.8631], ["C", "2a", 0.1225, 0.2402, 0.9777], ["C", "2a", 0.7225, 0.2541, 0.8033], ["C", "2a", 0.8016, 0.068, 0.9135], ["C", "2a", 0.8405, 0.4321, 0.7766], ["H", "2a", 0.06, 0.0831, 0.5879], ["H", "2a", 0.1318, 0.4367, 0.3416], ["H", "2a", 0.458, 0.1159, 0.6493], ["H", "2a", 0.466, 0.4119, 0.6509], ["H", "2a", 0.4492, 0.2621, 0.8431], ["H", "2a", 0.7077, 0.0706, 0.4319], ["H", "2a", 0.779, 0.4231, 0.1898], ["N", "2a", 0.5124, 0.2629, 0.7263], ["S", "2a", 0.3732, 0.2348, 0.0926]], "relaxed_in": "r²SCAN+rVV10", "starting_structure": "a measured one from the Crystallography Open Database"}, "values": {"r²SCAN_gap_without_the_coupling_eV": 2.95, "r²SCAN_gap_with_the_coupling_eV": 2.95, "valence_top_at": "zone-boundary point k = (0.5, 0, 0)", "conduction_bottom_at": "near k = (0.25, 0, 0)", "valence_spin_splitting_meV": 0, "valence_spin_splitting_coefficient_α_eV_Å": "under 0.05", "conduction_spin_splitting_meV": 0}, "ground_state": {"method": "r²SCAN+rVV10", "program": "dft", "energy_above_hull_meV_per_atom": 145, "magnetic_order": "none"}, "notes_on_the_results": {"notes": ["Without the coupling, neither edge is a threefold level that lies clear of the other bands, so no split-off energy is given.", "Spins at the valence edge: the band's two branches lie within 1 meV of each other. Near the zone-boundary point k = (0.5, 0, 0) they have no splitting that is linear in k, or one with a coefficient under 0.05 eV Å. The fit gives about 0.006, which is too small to be resolved here.", "Spins at the conduction edge: the band's two branches lie within 1 meV of each other. The edge is a valley away from the k-points at which time reversal makes them meet, so it has no linear coefficient.", "The remaining notes are on the crystal's structure and ground state.", "Its volume ends 5% smaller than in the measured structure from which it began. The calculation leaves out thermal and zero-point expansion.", "Another structure of this formula, in space group P2_1/c, made of separate C₆H₇NS molecules whose atoms are bonded differently, lies 8 meV per atom below the crystal."]}, "run_times": {"this_property": ["r²SCAN single point (30 atoms, 36 k-points): 15 s on 4 vCPUs (AMD EPYC).", "r²SCAN single point (30 atoms, 150 k-points): 11 s on 16 vCPUs (AMD EPYC).", "r²SCAN single point with band energies, 2 runs (30 atoms, 36 k-points): 7 s (bands at 15 k-points) and 15 s (bands at 98 k-points) on 16 vCPUs (AMD EPYC).", "r²SCAN+SOC single point with band energies (30 atoms, 36 k-points, with a search for the band edges over many further k-points): 50 s on 16 vCPUs (AMD EPYC).", "Together these used 23 vCPU-minutes."]}}